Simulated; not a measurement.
{"formula": "Hf5Ni2Ir", "space_group": "I4/mcm", "property": "Mössbauer parameters", "of": {"nucleus": "193Ir"}, "method": {"name": "r²SCAN", "program": "dft", "known_error": "These runs use's own PAW data, which differ from the ground state's."}, "notes": ["Spin–orbit coupling is left out, which can move the gradients at and beside Hf and Ir. In our tests it moved some heavy elements' by next to nothing, and Bi's in Bi₂Se₃ by over half."], "structure": {"cell": {"a": 6.476, "c": 13.803}, "sites": [["Hf", "4c", 0, 0, 0], ["Hf", "16l", 0.1723, 0.6723, 0.149], ["Ni", "8h", 0.3702, 0.8702, 0], ["Ir", "4a", 0, 0, 0.25]], "relaxed_in": "r²SCAN", "starting_structure": "a calculated one from the Alexandria database"}, "values": {"sites": {"Ir": {"isomer_shift_mm_per_s": 2.56, "quadrupole_splitting_mm_per_s": -0.42, "Vzz_1e21_V_per_m2": -2.74, "asymmetry": 0, "Vzz_axis": "along c"}}}, "ground_state": {"method": "r²SCAN", "program": "dft", "energy_above_hull_meV_per_atom": 41, "magnetic_order": "none"}, "notes_on_the_results": {"notes": ["The parameters are for atoms at rest. Velocities are for the γ ray of 73 keV. The splitting has the sign of eQVzz, for the ground level's tabulated quadrupole moment Q of +751 mb (Stone, IAEA, INDC(NDS)-0833, 2021).", "By Löwdin's projections in the DFT code, Ir's d orbitals hold 7.90 electrons, and dxy + dx²−y² − (dxz + dyz)/2 − dz² is −0.01, with z along the axis of Vzz. These counts move charge from anions to cations, so they compare only between sites with like neighbours, and to about 0.03 electron. A positive imbalance makes Vzz more positive, but uneven p orbitals, which aren't counted, often outweigh it.", "The isomer shift is against Ir metal, from the density at the nucleus by a straight line that is fitted to the measured shifts of 7 sites. So few sites make the known error itself unsure, and five of them are complex ions, which we calculated in salts of our own choice."]}, "run_times": {"this_property": ["r²SCAN single point with electric field gradients (16 atoms, 800 k-points): 5.5 min on 4 vCPUs (Intel Xeon).", "r²SCAN single point with electric field gradients on a coarser k-mesh as a check (16 atoms, 392 k-points): 2.2 min on 4 vCPUs (Intel Xeon).", "r²SCAN single point (16 atoms, 392 k-points): 50 s on 16 vCPUs (Intel Xeon).", "Together these used 44 vCPU-minutes."]}}